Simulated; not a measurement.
{"property": "cleavage", "host": "CuBe", "host_structure": "B2", "plane": "(1 1 1)", "series": ["The cleavage of B2 CuBe", "The cleavage of B2 crystals on (1 1 1)"], "definition": "The work of separation is the energy to part the crystal at a cut, per unit area, and so is the sum of the two new faces' energies. The rigid one moves the two sides apart with no atom relaxed, and the traction is its slope with the opening. The cut is the one with the lowest relaxed work that was found in the plane's own cell, and the lowest work also counts any wider cell that was searched. Griffith's toughness is the stress intensity at which a sharp mode-I crack on this plane releases the lowest work, by anisotropic elasticity in plane strain. It is given as a range over the directions of the crack's front. It leaves out lattice trapping and plastic flow, so a ductile metal's real toughness is far higher. The z axis is the plane's normal, so a slab's upper face is (1 1 1).", "method": "r²SCAN in VASP 6.6.1 (a patched build), on 20 atoms that are 15.4 Å thick, in a cell of 3.78 × 3.78 Å at 60°, with about 12.5 Å of vacuum once they're apart. The learned potential PET-MAD ranked 2 cuts of the plane's own cell, and searched the lowest for other forms, in 60 relaxations from shakes and bursts of heat. It searched 1 doubled cell likewise, for reconstructions and stepped cuts, in 346 more. r²SCAN then relaxed the starts that are listed, and every value and structure here is DFT's. No atom was added or removed, and a reconstruction of a longer period would be missed. Proposed forms in which a layer peels off were left out, since in a metastable crystal they begin another phase. So were clean faces on which the search's heat or hard shakes had put an atom on another element's site, or sunk one metal below another, which takes diffusion. The slab's middle, with 6 of its atoms, was held as in the crystal. The rest was relaxed on 64 k-points, and the energy is on 169 k-points, with Methfessel–Paxton smearing of 0.2 eV and, where its faces differ, a dipole correction. A relaxation had that only if the slab has a gap and its two vacuum levels differ by over 1 eV. The closed cell has the same points in the plane, and its cut was opened by lengthening its third vector, with fewer points along that as it opens, which can move the curve's tail by up to 3% of the work. All values are from plane waves to 600 eV and the PAW datasets Cu_GW and Be. Stresses were corrected for the basis's Pulay stress. The clean cells were run without spin. PBEsol, RPBE and r²SCAN+rVV10 repeated the key energies, and the traction at r²SCAN's peak, as single points on its structures, strained to their own lattices, but for r²SCAN+rVV10, which is on r²SCAN's. The other functionals had the starting moments of r²SCAN's magnetic states, and tried no others. Bader's charges are from critic2. Neighbours are listed out to 2.82 Å, or to 1.22 times the nearest one's distance if that is more, and gaps are those on the k-mesh. There is no spin–orbit coupling, zero-point motion or temperature.", "known_errors": "The main method missed its check against published measurements, most of them taken from abstracts or at second hand: Griffith's toughness was off by 64% (1.3 MPa√m) at the median of 12 measured planes of metallic crystals, and too low in 9, as plastic flow adds to the real one, and the order was right in 60% of the pairs whose measurements differ by over 30%. The plane of lowest toughness was one that is seen to cleave most readily in 36 of 47 crystals. In a sample of planes, a finer k-mesh or a thicker slab moved the work by under 1%, but by 3% where a face reconstructs deeply. Single points in a second code, our DFT code, on the same structures gave most works within 2%, and all within about 4%. With dispersion a slab still attracts its images: twice the vacuum raised such functionals' works by up to 0.013 J/m², which is 3% of a layered crystal's. A harder search of the wider cells was then added wherever a wider form competes, except in metallic elements, but such a plane may have a still lower one. The traction is that of the cut of the lowest rigid work, and on the learned potential another cut's peak is over 10% lower in 4% of planes.", "rigid_work_of_separation_J_per_m2": {"r2SCAN": 5.01, "PBEsol": 5.16, "RPBE": 4.17, "r2SCAN+rVV10": 5.5}, "relaxed_work_of_separation_J_per_m2": {"r2SCAN": 4.54, "PBEsol": 4.72, "RPBE": 3.74, "r2SCAN+rVV10": 5.03}, "relaxed_work_of_separation_in_a_wider_cell_J_per_m2": {"r2SCAN": 4.49, "PBEsol": 4.68, "RPBE": 3.71, "r2SCAN+rVV10": 5.0}, "agreement_on_the_lowest_work": "The methods span 1.29 J/m², or 29% of their mean size.", "peak_traction_GPa": {"r2SCAN": 28.8, "PBEsol": 28.6, "RPBE": 24.1, "r2SCAN+rVV10": 29.8}, "agreement_on_the_traction": "The methods span 5.7 GPa, or 20% of their mean size.", "opening_at_the_peak_r2SCAN_ang": 0.6, "Griffith_toughness_r2SCAN_MPa_sqrt_m": [1.03, 1.07], "stiffness_along_the_normal_r2SCAN_GPa": 342, "cut": {"bonds_broken_in_the_cell": "6 Cu–Be of 2.31 Å, 3 Be–Be of 2.67 Å, 3 Cu–Cu of 2.67 Å", "outermost_atoms": "1 Cu on the upper face and 1 Be on the lower", "gap_between_its_atomic_planes_ang": 0.77, "bonds_broken_per_nm2": 97.1, "rigid_work_per_broken_bond_r2SCAN_eV": 0.32}, "perfect_crystal_r2SCAN": {"space_group": "Pm-3m (221)", "conventional_cell_to_which_the_indices_refer": {"a_ang": 2.672}, "atoms": [{"element": "Be", "neighbours_ang": "8 Cu at 2.314, 6 Be at 2.672", "bader_charge_e": 1.41}, {"element": "Cu", "neighbours_ang": "8 Be at 2.314, 6 Cu at 2.672", "bader_charge_e": -1.41}]}, "rigid_opening_r2SCAN": {"columns": ["opening_ang", "energy_J_per_m2", "traction_GPa"], "rows": ["0 | 0.0 | 0.42", "0.15 | 0.131 | 15.5", "0.3 | 0.432 | 23.7", "0.45 | 0.82 | 27.6", "0.6 | 1.245 | 28.8", "0.8 | 1.818 | 28.1", "1.05 | 2.487 | 25.1", "1.4 | 3.276 | 19.1", "1.9 | 4.03 | 11.7", "2.6 | 4.599 | 5.21", "3.6 | 4.905 | 1.48", "apart | 5.014 | –"]}, "starts_on_the_coarser_mesh_r2SCAN": [{"start": "the rigid cut", "work_J_per_m2": 4.54, "ended": "as the one given"}, {"start": "a shake of the best", "work_J_per_m2": 4.54}, {"start": "the potential's lowest", "cells": 2, "cut": "another, which is stepped", "work_J_per_m2": 4.49, "ended": "as the one given"}], "relaxed_slab_r2SCAN": {"work_function_eV": {"upper_face": 4.19, "lower_face": 4.32}, "outermost_atoms_of_the_upper_face": [{"element": "Cu", "depth_ang": 0.0, "moved_outwards_ang": -0.19, "moved_sideways_ang": 0.0, "neighbours_ang": "1 Be at 2.202, 3 Be at 2.278, 3 Cu at 2.517", "bader_charge_e": -0.82}, {"element": "Be", "depth_ang": 0.66, "moved_outwards_ang": -0.08, "moved_sideways_ang": 0.0, "neighbours_ang": "4 Cu at 2.260, 3 Cu at 2.278, 3 Be at 2.674", "bader_charge_e": 1.39}, {"element": "Cu", "depth_ang": 1.26, "moved_outwards_ang": 0.09, "moved_sideways_ang": 0.0, "neighbours_ang": "3 Be at 2.263, 1 Be at 2.365, 3 Be at 2.378, 3 Cu at 2.517, 3 Cu at 2.738", "bader_charge_e": -1.14}, {"element": "Be", "depth_ang": 2.2, "moved_outwards_ang": -0.08, "moved_sideways_ang": 0.0, "neighbours_ang": "1 Cu at 2.202, 1 Cu at 2.264, 3 Cu at 2.294, 3 Cu at 2.378, 3 Be at 2.603, 3 Be at 2.674", "bader_charge_e": 1.42}], "outermost_atoms_of_the_lower_face": [{"element": "Be", "depth_ang": 0.0, "moved_outwards_ang": -0.25, "moved_sideways_ang": 0.0, "neighbours_ang": "1 Cu at 2.151, 3 Cu at 2.268, 3 Be at 2.426", "bader_charge_e": 1.3}, {"element": "Cu", "depth_ang": 0.62, "moved_outwards_ang": -0.09, "moved_sideways_ang": 0.0, "neighbours_ang": "3 Be at 2.226, 4 Be at 2.267, 3 Cu at 2.665", "bader_charge_e": -2.28}, {"element": "Be", "depth_ang": 1.06, "moved_outwards_ang": 0.23, "moved_sideways_ang": 0.0, "neighbours_ang": "3 Cu at 2.226, 3 Be at 2.426, 3 Cu at 2.438, 1 Cu at 2.492", "bader_charge_e": 1.41}, {"element": "Cu", "depth_ang": 2.15, "moved_outwards_ang": -0.08, "moved_sideways_ang": 0.0, "neighbours_ang": "1 Be at 2.151, 1 Be at 2.276, 3 Be at 2.302, 3 Be at 2.438, 3 Cu at 2.594, 3 Cu at 2.665", "bader_charge_e": -1.26}], "structure": {"cell_ang": [[3.779, 0.0, 0.0], [1.889, 3.272, 0.0], [0.0, 0.0, 27.2]], "atoms_ang": ["Be -1.889 -1.091 6.496", "Cu 1.889 1.091 7.117", "Be 0.000 0.000 7.558", "Cu 3.779 2.182 8.647", "Be 1.889 1.091 9.382", "Cu 5.668 3.272 10.050", "Be 3.779 2.182 10.922", "Cu 7.557 4.363 11.649", "Be 5.668 3.272 12.420", "Cu 9.446 5.454 13.192", "Be 7.557 4.363 13.963", "Cu 11.336 6.545 14.734", "Be 9.446 5.454 15.505", "Cu 13.225 7.635 16.247", "Be 11.336 6.545 17.091", "Cu 15.114 8.726 17.802", "Be 13.225 7.635 18.511", "Cu 17.003 9.817 19.456", "Be 15.114 8.726 20.056", "Cu 18.893 10.908 20.713"]}}, "slab_in_the_wider_cell_r2SCAN": {"cell": "3.78 × 6.54 Å", "sort": "a stepped cut, which shares the atoms otherwise between the sides", "work_function_eV": 4.45, "outermost_atoms_of_either_face": [{"element": "Cu", "depth_ang": 0.0, "neighbours_ang": "1 Be at 2.166, 2 Be at 2.290, 1 Be at 2.318, 2 Cu at 2.506, 1 Cu at 2.529", "bader_charge_e": -0.95}, {"element": "Be", "depth_ang": 0.61, "neighbours_ang": "3 Cu at 2.259, 2 Cu at 2.290, 1 Cu at 2.311, 1 Be at 2.464, 2 Be at 2.711", "bader_charge_e": 1.38}, {"element": "Be", "depth_ang": 0.65, "neighbours_ang": "1 Cu at 2.186, 3 Cu at 2.286, 1 Cu at 2.318, 2 Be at 2.487, 1 Be at 2.671", "bader_charge_e": 1.34}, {"element": "Cu", "depth_ang": 1.24, "neighbours_ang": "3 Be at 2.287, 1 Be at 2.311, 3 Be at 2.354, 2 Cu at 2.506, 3 Cu at 2.728", "bader_charge_e": -1.32}, {"element": "Cu", "depth_ang": 1.35, "neighbours_ang": "4 Be at 2.259, 1 Be at 2.288, 1 Be at 2.305, 1 Be at 2.319, 1 Cu at 2.529, 1 Cu at 2.625, 2 Cu at 2.638", "bader_charge_e": -1.84}], "structure": {"cell_ang": [[3.779, 0.0, 0.0], [0.0, 6.545, 0.0], [0.0, 0.0, 27.9]], "atoms_ang": ["Be 0.000 -0.073 7.101", "Be 1.889 3.292 7.137", "Cu -1.889 1.066 6.490", "Cu -1.889 5.470 7.837", "Be -1.889 1.095 8.656", "Be 0.000 4.352 8.359", "Cu -3.779 2.151 7.728", "Cu -3.779 6.511 9.356", "Be -3.779 2.165 10.082", "Be -1.889 5.467 10.143", "Cu -5.668 3.307 9.323", "Cu -5.668 7.636 10.894", "Be -5.668 3.278 11.627", "Be -3.779 6.538 11.646", "Cu -7.557 4.359 10.823", "Cu -7.557 8.726 12.420", "Be -7.557 4.363 13.192", "Be -5.668 7.635 13.192", "Cu -9.446 5.454 12.420", "Cu -9.446 9.817 13.963", "Be -9.446 5.454 14.734", "Be -7.557 8.726 14.734", "Cu -11.336 6.544 13.963", "Cu -11.336 10.907 15.505", "Be -11.336 6.538 16.299", "Be -9.446 9.823 16.280", "Cu -13.225 7.635 15.505", "Cu -13.225 12.002 17.102", "Be -13.225 7.652 17.844", "Be -11.336 10.894 17.783", "Cu -15.114 8.725 17.032", "Cu -15.114 13.054 18.603", "Be -15.114 8.721 19.270", "Be -13.225 12.009 19.567", "Cu -17.003 9.850 18.569", "Cu -17.003 14.210 20.198", "Be -17.003 9.890 20.825", "Be -15.114 13.069 20.789", "Cu -18.893 10.891 20.089", "Cu -18.893 15.295 21.436"]}}, "run_times": ["r²SCAN relaxation of the crystal, in VASP (2 atoms): 91 s on 16 vCPUs (AMD EPYC).", "a search of cuts and their faces on the learned potential PET-MAD (20 atoms): 118 s on 16 vCPUs (Intel Xeon).", "r²SCAN relaxation of a slab, in VASP (20 atoms): 471 s on 16 vCPUs (AMD EPYC).", "r²SCAN relaxation of a slab, from a shake, in VASP (20 atoms): 825 s on 16 vCPUs (AMD EPYC).", "r²SCAN single point of the closed cell, in VASP (20 atoms): 247 s on 16 vCPUs (AMD EPYC).", "r²SCAN single point of a slab, in VASP, 2 runs (20 atoms): 205 to 590 s each on 16 vCPUs (AMD EPYC).", "r²SCAN single point of a partly opened cut, in VASP, 10 runs (20 atoms): 147 to 306 s each on 16 vCPUs (AMD EPYC).", "PBEsol relaxation of the crystal, in VASP (2 atoms): 21 s on 16 vCPUs (AMD EPYC).", "PBEsol single point of the closed cell, in VASP (20 atoms): 127 s on 16 vCPUs (AMD EPYC).", "PBEsol single point of a slab, in VASP, 2 runs (20 atoms): 155 to 166 s each on 16 vCPUs (AMD EPYC).", "PBEsol single point of a partly opened cut, in VASP (20 atoms): 187 s on 16 vCPUs (AMD EPYC).", "RPBE relaxation of the crystal, in VASP (2 atoms): 22 s on 16 vCPUs (AMD EPYC).", "RPBE single point of the closed cell, in VASP (20 atoms): 71 s on 16 vCPUs (AMD EPYC).", "RPBE single point of a slab, in VASP, 2 runs (20 atoms): 171 to 202 s each on 16 vCPUs (AMD EPYC).", "RPBE single point of a partly opened cut, in VASP (20 atoms): 163 s on 16 vCPUs (AMD EPYC).", "r²SCAN+rVV10 single point of the closed cell, in VASP (20 atoms): 208 s on 16 vCPUs (AMD EPYC).", "r²SCAN+rVV10 single point of a slab, in VASP, 2 runs (20 atoms): 285 to 347 s each on 16 vCPUs (AMD EPYC).", "r²SCAN+rVV10 single point of a partly opened cut, in VASP (20 atoms): 601 s on 16 vCPUs (AMD EPYC).", "a search of faces in a wider cell on the learned potential PET-MAD, 2 runs (40 atoms): 393 to 885 s each on 16 vCPUs (AMD EPYC).", "r²SCAN relaxation of a slab, in VASP, 2 runs (40 atoms): 912 to 1,041 s each on 32 vCPUs (AMD EPYC).", "r²SCAN single point of a slab, in VASP, 2 runs (40 atoms): 1,184 to 1,241 s each on 32 vCPUs (AMD EPYC, Intel Xeon).", "PBEsol single point of a slab, in VASP, 2 runs (40 atoms): 546 to 760 s each on 32 vCPUs (AMD EPYC, Intel Xeon).", "RPBE single point of a slab, in VASP, 2 runs (40 atoms): 863 to 865 s each on 32 vCPUs (AMD EPYC).", "r²SCAN+rVV10 single point of a slab, in VASP, 2 runs (40 atoms): 1,029 to 1,418 s each on 32 vCPUs (AMD EPYC).", "r²SCAN phonons and stiffness of the unstrained crystal, in VASP (32 atoms): 627 s on 32 vCPUs (AMD EPYC)."]}